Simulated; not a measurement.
{"title": "The resistivity that dilute H adds to Al3Zr", "method": "Plane-wave PAW DFT in our DFT code, at 570 eV with a Fermi–Dirac smearing of 0.1 eV. In a small cell of 72 sites, r²SCAN relaxed each defect from one or more shaken starts with no symmetry, and the lowest end was searched for lower electronic and magnetic states in each functional but LAK, which is run without spin, and only where r²SCAN finds no moment. A moment that gains under 0.01 eV is dropped. That form, and up to two within 0.2 eV of it, were then relaxed with their symmetry held in a large cell of 200 sites at the crystal's own lattice, which chose between them. The resistivity is that of a lone defect in the infinite metal, to all orders in the large cell's self-consistent potential (on 3×3×3 k-points), and is averaged over its equivalent sites and orientations. One at.% is one defect for each 100 of the crystal's atoms. At the Al site 4d, a separate search in that small cell began with the guest in holes beside the empty site, or in the place of an unlike neighbour that had moved onto it. A few of its lowest new ends were further starts, and were ranked in the large cell too. One is taken if it's lower by about 0.02 eV or more. PBEsol, RPBE and LAK take the same structure, scaled to their own volume of the crystal. It's the cold, dilute limit, with no phonons, clusters or Kondo effect, and with no spin–orbit coupling unless that is named.", "our tests": "In our r²SCAN tests on about ten symmetric defects in six good metals, a denser mesh or a smearing of 0.04 eV changed the resistivity by at most 2%, and a cell of half the size by at most 4% (or 5% for one very weak scatterer). On 28 impurities' places, about twice as many fresh starts of the same kinds found nothing lower by more than about 0.01 eV, but other kinds of start often did. The functionals' spread is no bound on the error. Every guest between the sites also had a separate search, which began with it in a host atom's place. That found a lower form for about one in twelve, all in compounds, and their records give that form or tell of it. About half of all the guests between the sites also had a wider search in VASP, which led to a form lower than ours for about 4% of them, so some of the rest probably have one too. Where H, B, C, N, O, F, P, S, Cl or Ar stands for a host atom, it was also searched from farther off that site. That found a lower form or pair at about one site in five, as their records say. Other guests had that search only in a few roomy hosts. About 600 of the searched sites also had a wider search in VASP, which led to a still lower form or pair at about 4% of them, so some of the rest probably have one too.", "lab check": "This method passed its lab check on elemental metals. The main method differed from the measured residual resistivities of 67 solutes and vacancies, in 12 elemental metals, by 30% on average, where our limit for passing is 35%. The 6 vacancies were off by a factor of 1.6 on average (5 too high), and the 12 solutes in cobalt by a factor of 1.6 on average (11 too low). The worst was a magnetic solute, too low by a factor of 4.9 in r²SCAN, but within a quarter in three other functionals. The main method differed from 6 less certain values, among them Ru's only two, by a factor of 2.3 on average. We found no measurement for Rh, Ir or a compound.", "host": {"formula": "Al3Zr", "structure": "D023", "space group": "I4/mmm (139)", "a, b and c in r²SCAN, Å": [4.002, 4.002, 17.221]}, "defects": [{"defect": "H between the sites", "the added resistivity in the dilute limit, in µΩ·cm per at.%, as a mean over directions": {"r²SCAN": 2.58, "PBEsol": 2.57, "RPBE": 2.66, "LAK": 2.57}, "the methods' range, as % of their mean": 3, "that resistivity along each axis, in r²SCAN": {"a": 1.6, "c": 4.55}, "that resistivity from the small cell, in r²SCAN": {"relaxed": 2.72}, "the relaxed defect, in r²SCAN": {"nearest atoms' distances from it, Å (and those of their sites in the perfect crystal)": ["1 Zr at 1.95 (1.96)", "4 Al at 2.09 (2.02)"], "largest move of a host atom, Å": 0.08, "swelling of the crystal at a fixed number of sites, Å³, from the stress": 1.7, "Bader charge, e": -1.14, "host atoms' median Bader charges, e": {"Zr": 0.82}}, "search": {"starts": 7, "of which ended in this form": 3, "next lowest ends, in r²SCAN": [{"eV higher, in the small cell": 0.31, "nearest atoms": {"Al": 2, "Zr": 2}, "shortest distance, Å": 1.78}, {"eV higher, in the small cell": 0.38, "nearest atoms": {"Al": 6}, "shortest distance, Å": 1.97}, {"eV higher, in the small cell": 0.41, "nearest atoms": {"Al": 3, "Zr": 1}, "shortest distance, Å": 1.85}]}}, {"defect": "H bound to a vacancy on the Zr site", "the added resistivity in the dilute limit, in µΩ·cm per at.%, as a mean over directions": {"r²SCAN": 39.5, "PBEsol": 39.5, "RPBE": 39.5, "LAK": 38.3}, "the methods' range, as % of their mean": 3, "that resistivity along each axis, in r²SCAN": {"a": 31.0, "c": 56.5}, "that resistivity from the small cell, in r²SCAN": {"relaxed": 39.8, "with the host's atoms left on their sites": 40.9}, "the relaxed defect, in r²SCAN": {"nearest atoms' distances from it, Å (and those of their sites in the perfect crystal)": ["4 Al at 2.07 (2.05)"], "largest move of a host atom, Å": 0.13, "distance from the site's middle, Å": 1.79, "swelling of the crystal at a fixed number of sites, Å³, from the stress": -5.5, "Bader charge, e": -0.92, "host atoms' median Bader charges, e": {"Zr": 0.82}}, "search": {"starts": 7, "of which ended in this form": 4, "next lowest ends, in r²SCAN": [{"eV higher, in the small cell": 0.32, "nearest atoms": {"Al": 3}, "shortest distance, Å": 1.74}]}}, {"defect": "H bound to a vacancy on the Al site 4c", "the added resistivity in the dilute limit, in µΩ·cm per at.%, as a mean over directions": {"r²SCAN": 13.3, "PBEsol": 12.5, "RPBE": 13.0, "LAK": 13.4}, "the methods' range, as % of their mean": 7, "that resistivity along each axis, in r²SCAN": {"a": 7.81, "c": 24.2}, "that resistivity from the small cell, in r²SCAN": {"relaxed": 14.2, "with the host's atoms left on their sites": 15.4}, "the relaxed defect, in r²SCAN": {"nearest atoms' distances from it, Å (and those of their sites in the perfect crystal)": ["1 Al at 1.87 (1.82)", "2 Zr at 2.10 (2.15)"], "largest move of a host atom, Å": 0.07, "distance from the site's middle, Å": 1.4, "swelling of the crystal at a fixed number of sites, Å³, from the stress": -2.7, "Bader charge, e": -0.75, "host atoms' median Bader charges, e": {"Zr": 0.82}}, "search": {"starts": 6, "of which ended in this form": 2, "next lowest ends, in r²SCAN": [{"eV higher, in the large cell": 0.16, "nearest atoms": {"Al": 1, "Zr": 2}, "shortest distance, Å": 1.84}, {"eV higher, in the small cell": 2.85, "nearest atoms": {"Al": 2, "Zr": 2}, "shortest distance, Å": 1.89}]}}, {"defect": "H bound to a vacancy on the Al site 4d", "the added resistivity in the dilute limit, in µΩ·cm per at.%, as a mean over directions": {"r²SCAN": 13.5, "PBEsol": 12.8, "RPBE": 13.2, "LAK": 13.7}, "the methods' range, as % of their mean": 7, "that resistivity along each axis, in r²SCAN": {"a": 8.15, "c": 24.3}, "that resistivity from the small cell, in r²SCAN": {"relaxed": 14.0, "with the host's atoms left on their sites": 15.1}, "the relaxed defect, in r²SCAN": {"nearest atoms' distances from it, Å (and those of their sites in the perfect crystal)": ["1 Al at 1.87 (1.84)", "2 Zr at 2.17 (2.20)"], "largest move of a host atom, Å": 0.12, "distance from the site's middle, Å": 1.44, "swelling of the crystal at a fixed number of sites, Å³, from the stress": -0.5, "Bader charge, e": -0.75, "host atoms' median Bader charges, e": {"Zr": 0.82}}, "search": {"starts": 11, "of which ended in this form": 1, "next lowest ends, in r²SCAN": [{"eV higher, in the large cell": 0.04, "nearest atoms": {"Zr": 1, "Al": 2}, "shortest distance, Å": 1.97}, {"eV higher, in the large cell": 0.06, "nearest atoms": {"Al": 2, "Zr": 1}, "shortest distance, Å": 1.85}, {"eV higher, in the small cell": 1.56, "nearest atoms": {"Al": 2, "Zr": 2}, "shortest distance, Å": 1.82}]}}, {"defect": "H bound to a vacancy on the Al site 4e", "the added resistivity in the dilute limit, in µΩ·cm per at.%, as a mean over directions": {"r²SCAN": 13.6, "PBEsol": 12.7, "RPBE": 13.1, "LAK": 13.7}, "the methods' range, as % of their mean": 8, "that resistivity along each axis, in r²SCAN": {"a": 9.84, "c": 21.1}, "that resistivity from the small cell, in r²SCAN": {"relaxed": 14.1, "with the host's atoms left on their sites": 14.5}, "the relaxed defect, in r²SCAN": {"nearest atoms' distances from it, Å (and those of their sites in the perfect crystal)": ["1 Al at 1.91 (1.91)", "2 Zr at 2.14 (2.20)"], "largest move of a host atom, Å": 0.07, "distance from the site's middle, Å": 1.3, "swelling of the crystal at a fixed number of sites, Å³, from the stress": -2.2, "Bader charge, e": -0.73, "host atoms' median Bader charges, e": {"Zr": 0.82}}, "search": {"starts": 6, "of which ended in this form": 4, "next lowest ends, in r²SCAN": [{"eV higher, in the small cell": 1.34, "nearest atoms": {"Al": 2, "Zr": 2}, "shortest distance, Å": 1.88}]}}], "where it sits": {"about": "Each place's energy over the lowest one's, in eV, with any host atom that it replaces returned to the crystal. Vibrations are left out, and this doesn't say how much dissolves. The energies depend on the host's chemical potentials, and are given at the two outer bounds, where one of its own point defects costs nothing. A compound that forms a second phase first can stop an eV or more short of either. A functional is left out if those defects lack it, or if in it they would form by themselves. A place that is lowest at both bounds is lowest at any composition, and otherwise these don't settle it.", "at the bound that is rich in Al": {"between the sites": {"r²SCAN": 0.1, "PBEsol": 0.0, "RPBE": 0.08}, "bound to a vacancy on the Zr site": {"r²SCAN": 0.0, "PBEsol": 0.05, "RPBE": 0.0}, "bound to a vacancy on the Al site 4c": {"r²SCAN": 1.78, "PBEsol": 1.71, "RPBE": 1.58}, "bound to a vacancy on the Al site 4d": {"r²SCAN": 2.26, "PBEsol": 2.16, "RPBE": 2.02}, "bound to a vacancy on the Al site 4e": {"r²SCAN": 1.74, "PBEsol": 1.68, "RPBE": 1.53}}, "at the bound that is rich in Zr": {"between the sites": {"r²SCAN": 0.0, "PBEsol": 0.0, "RPBE": 0.0}, "bound to a vacancy on the Zr site": {"r²SCAN": 2.71, "PBEsol": 2.65, "RPBE": 2.37}, "bound to a vacancy on the Al site 4c": {"r²SCAN": 0.75, "PBEsol": 0.84, "RPBE": 0.69}, "bound to a vacancy on the Al site 4d": {"r²SCAN": 1.23, "PBEsol": 1.29, "RPBE": 1.12}, "bound to a vacancy on the Al site 4e": {"r²SCAN": 0.71, "PBEsol": 0.81, "RPBE": 0.63}}, "halfway between those": {"between the sites": {"r²SCAN": 0.0, "PBEsol": 0.0, "RPBE": 0.0}, "bound to a vacancy on the Zr site": {"r²SCAN": 1.31, "PBEsol": 1.35, "RPBE": 1.14}, "bound to a vacancy on the Al site 4c": {"r²SCAN": 1.21, "PBEsol": 1.27, "RPBE": 1.09}, "bound to a vacancy on the Al site 4d": {"r²SCAN": 1.69, "PBEsol": 1.72, "RPBE": 1.53}, "bound to a vacancy on the Al site 4e": {"r²SCAN": 1.18, "PBEsol": 1.25, "RPBE": 1.04}}}, "series": ["The resistivity of H between the sites in conductors for wiring", "The resistivity of foreign atoms between the sites of Al3Zr", "The resistivity of H in place of an atom in conductors for wiring", "The resistivity of foreign atoms on the Zr site of Al3Zr", "The resistivity of foreign atoms on the Al site 4c of Al3Zr", "The resistivity of foreign atoms on the Al site 4d of Al3Zr", "The resistivity of foreign atoms on the Al site 4e of Al3Zr"], "structures, in r²SCAN": {"crystal": {"primitive vectors, Å": [[0.0, -4.0022, 0.0], [-4.0022, 0.0, 0.0], [2.0011, -2.0011, -8.6106]], "atoms, Å": ["Zr -2.0011 -2.0011 -6.5657", "Zr 0 -4.0022 -2.0449", "Al -2.0011 0 0", "Al 0 -2.0011 0", "Al 0 -2.0011 -4.3053", "Al -2.0011 -4.0022 -4.3053", "Al -2.0011 -2.0011 -2.1613", "Al 0 -4.0022 -6.4493"], "supercell, in primitive vectors": [[2, -2, 1], [-2, -3, -1], [3, 2, -1]]}, "H between the sites": {"place in the crystal, Å": [-2.001, -2.001, -4.601], "nearest atoms, from there": ["H 0 0 0", "Zr 0 0 -1.948", "Al -2.061 0 0.321", "Al 2.061 0 0.321", "Al 0 -2.061 0.321", "Al 0 2.061 0.321", "Al 0 0 2.519", "Al -2.006 -2.006 -1.854", "Al 2.006 -2.006 -1.854", "Al -2.006 2.006 -1.854", "Al 2.006 2.006 -1.854", "Zr -2.002 -2.002 2.548", "Zr 2.002 -2.002 2.548", "Zr -2.002 2.002 2.548", "Zr 2.002 2.002 2.548", "Zr -3.994 0 -1.958", "Zr 3.994 0 -1.958", "Zr 0 -3.994 -1.958", "Zr 0 3.994 -1.958", "Al 1.999 0 -4.015", "Al -1.999 0 -4.015", "Al 0 -1.999 -4.015", "Al 0 1.999 -4.015"]}, "H bound to a vacancy on the Zr site": {"place in the crystal, Å": [-2.001, -2.001, -6.566], "nearest atoms, from there": ["H 0 0 1.795", "Al -1.914 -1.914 0.08", "Al 1.914 -1.914 0.08", "Al -1.914 1.914 0.08", "Al 1.914 1.914 0.08", "Al 1.948 0 -2.018", "Al -1.948 0 -2.018", "Al 0 -1.948 -2.018", "Al 0 1.948 -2.018", "Al -2.02 0 2.254", "Al 2.02 0 2.254", "Al 0 -2.02 2.254", "Al 0 2.02 2.254", "Zr -3.989 0 0.006", "Zr 3.989 0 0.006", "Zr 0 -3.989 0.006", "Zr 0 3.989 0.006", "Zr 0 0 -4.111", "Al 0 0 4.454", "Al 1.985 3.983 -2.039", "Al 3.983 1.985 -2.039", "Al 3.983 -1.985 -2.039", "Al -1.985 3.983 -2.039", "Al 1.985 -3.983 -2.039", "Al -3.983 1.985 -2.039", "Al -1.985 -3.983 -2.039", "Al -3.983 -1.985 -2.039"]}, "H bound to a vacancy on the Al site 4c": {"place in the crystal, Å": [-2.001, 0.0, 0.0], "nearest atoms, from there": ["H 0 -0.371 -1.352", "Al -1.956 1.969 0.007", "Al 1.956 1.969 0.007", "Al -1.984 -1.98 0.016", "Al 1.984 -1.98 0.016", "Zr -1.954 -0.011 -2.047", "Zr 1.954 -0.011 -2.047", "Zr 2.014 -0.001 2.057", "Zr -2.014 -0.001 2.057", "Al 0 -1.978 2.114", "Al 0 1.977 2.12", "Al 0 2.021 -2.196", "Al 0 -2.028 -2.226", "Al -3.966 0.004 -0.001", "Al 3.966 0.004 -0.001", "Al 0 -4.012 0.006", "Al 0 4.024 0.003", "Al 0 -0.001 4.283", "Al 0 0.006 -4.344", "Zr -1.996 -3.994 -2.039", "Zr 1.996 -3.994 -2.039", "Zr -1.997 4.002 -2.039", "Zr 1.997 4.002 -2.039", "Zr 1.995 4.004 2.044", "Zr -1.995 4.004 2.044", "Zr 1.997 -4.006 2.046", "Zr -1.997 -4.006 2.046"]}, "H bound to a vacancy on the Al site 4d": {"place of the site that lost its atom, Å": [0.0, -2.001, -4.305], "nearest atoms, from there": ["H 0 0.315 -1.406", "Al 1.983 -1.993 0.011", "Al -1.983 -1.993 0.011", "Al 1.957 0.003 2.031", "Al -1.957 0.003 2.031", "Al 2.002 2.007 0.023", "Al -2.002 2.007 0.023", "Al 0 -2.018 -2.102", "Al 0 2.034 -2.134", "Zr 1.968 0.006 -2.256", "Zr -1.968 0.006 -2.256", "Zr 0 -2.034 2.277", "Zr 0 2.038 2.281", "Al 0 3.974 0.012", "Al -3.979 -0.001 -0.002", "Al 3.979 -0.001 -0.002", "Al 0 -3.985 0.012", "Al 0 0.001 4.279", "Al 0 -0.009 -4.34", "Al -3.992 -1.997 -2.132", "Al 3.992 -1.997 -2.132", "Al -3.995 1.998 -2.135", "Al 3.995 1.998 -2.135", "Al 2.007 -4.006 2.145", "Al -2.007 -4.006 2.145", "Al 2.01 4.009 2.151", "Al -2.01 4.009 2.151"]}, "H bound to a vacancy on the Al site 4e": {"place in the crystal, Å": [-2.001, -2.001, -2.161], "nearest atoms, from there": ["H 0 1.241 -0.393", "Zr -1.937 1.991 0.108", "Zr 1.937 1.991 0.108", "Zr -2.016 -2.014 0.12", "Zr 2.016 -2.014 0.12", "Al 0 -1.99 -2.107", "Al 0 -1.976 2.137", "Al -1.981 -0.008 2.146", "Al 1.981 -0.008 2.146", "Al 0 1.97 -2.16", "Al -2.008 -0.017 -2.14", "Al 2.008 -0.017 -2.14", "Al 0 2.003 2.18", "Al -3.962 0.003 0.006", "Al 3.962 0.003 0.006", "Al 0 -3.97 0.006", "Al 0 4.039 0.018", "Al 0 -0.006 4.354", "Zr 0 -0.003 -4.393", "Al -1.978 3.994 -2.138", "Al 1.978 3.994 -2.138", "Al -3.986 1.996 2.153", "Al 3.986 1.996 2.153", "Al -3.99 2 -2.142", "Al 3.99 2 -2.142"]}}, "run_times": ["r²SCAN relaxation of the perfect crystal in our DFT code (8 atoms): 19 s on 8 vCPUs (AMD EPYC).", "r²SCAN relaxations from several starts, without symmetry, in our DFT code, 6 runs (72 to 73 atoms): 206 to 2,220 s each on 16 vCPUs (AMD EPYC, AMD EPYC 9R45, Intel Xeon, Intel Xeon Platinum 8488C).", "r²SCAN search for lower electronic states in our DFT code, 5 runs (72 to 73 atoms): 189 to 624 s each on 16 vCPUs (AMD EPYC, Intel Xeon, Intel Xeon 6975P-C).", "PBEsol stresses of the perfect crystal, for its volume, in our DFT code (8 atoms): 44 s on 8 vCPUs (AMD EPYC).", "PBEsol search for lower electronic states in our DFT code, 5 runs (72 to 73 atoms): 88 to 247 s each on 16 vCPUs (AMD EPYC, Intel Xeon 6975P-C, Intel Xeon Platinum 8488C).", "RPBE stresses of the perfect crystal, for its volume, in our DFT code (8 atoms): 45 s on 8 vCPUs (AMD EPYC).", "RPBE search for lower electronic states in our DFT code, 5 runs (72 to 73 atoms): 99 to 490 s each on 16 vCPUs (AMD EPYC, AMD EPYC 9755, Intel Xeon).", "r²SCAN relaxation in our DFT code, 9 runs (200 to 201 atoms): 241 to 981 s each on 16 vCPUs (AMD EPYC, AMD EPYC 9755, Intel Xeon, Intel Xeon 6975P-C).", "r²SCAN residual resistivity in our DFT code, 14 runs (72 to 201 atoms): 85 to 667 s each on 16 vCPUs (AMD EPYC, Intel Xeon, Intel Xeon 6975P-C).", "PBEsol residual resistivity in our DFT code, 5 runs (200 to 201 atoms): 193 to 572 s each on 16 vCPUs (AMD EPYC, Intel Xeon 6975P-C).", "RPBE residual resistivity in our DFT code, 5 runs (200 to 201 atoms): 365 to 1,217 s each on 16 vCPUs (AMD EPYC, Intel Xeon, Intel Xeon 6975P-C, Intel Xeon Platinum 8259CL).", "LAK stresses of the perfect crystal, for its volume, in our DFT code (8 atoms): 39 s on 8 vCPUs (AMD EPYC).", "LAK residual resistivity in our DFT code, 5 runs (200 to 201 atoms): 456 to 792 s each on 16 vCPUs (AMD EPYC, Intel Xeon).", "r²SCAN single point on the perfect supercell in our DFT code, 2 runs (72 to 200 atoms): 9 to 32 s each on 16 vCPUs (AMD EPYC).", "PBEsol single point on the perfect supercell in our DFT code (200 atoms): 19 s on 16 vCPUs (AMD EPYC).", "RPBE single point on the perfect supercell in our DFT code (200 atoms): 23 s on 16 vCPUs (AMD EPYC).", "r²SCAN stresses of the perfect crystal, for its volume, in our DFT code (8 atoms): 35 s on 8 vCPUs (AMD EPYC)."]}